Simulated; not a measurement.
{"formula": "Mn2VO3(PO4)", "space_group": "Cm", "property": "Raman spectrum", "method": {"name": "harmonic modes at Γ, from force constants by displacements in r²SCAN+U, and Born charges and Raman tensors by perturbation theory in PBEsol, with Placzek's formula for a powder's areas at 532 nm and 300 K, off resonance", "program": "The DFT code, with our own scripts for the modes, their symmetries and their areas", "known_error": "In our tests on 11 magnets with a gap, ten of them with a U, half of 62 measured Raman lines were met within 1.2%, and nine in ten within 3.8%."}, "notes": ["Strongest means of largest area. Widths aren't calculated, and a narrow line may stand taller.", "At third order the DFT code takes a magnet only in a GGA without a U, whose gap is usually far too narrow, and the response may then be several times too large. So the lines' areas, the permittivity and any longitudinal frequency are unsettled, and nothing that rests on them counts as a value.", "Only a few kinds of bond are examined in naming a mode's motion, so it may also stretch others.", "Scattering by magnons is left out.", "The remaining notes are on the crystal's structure and ground state.", "In our tests on oxides of divalent Mn or Ni, the gap in r²SCAN with a U was mostly too narrow, by up to 1.8 eV.", "r²SCAN+U can choose the wrong magnetic order, or give one to a crystal that really has none."], "caution": "Some of these results are doubtful; see the notes after them.", "structure": {"cell": {"a": 6.581, "b": 8.641, "c": 4.781, "beta": 102.82}, "sites": [["Mn", "4b", 0, 0.1919, 0], ["V", "2a", 0.2712, 0, 0.5934], ["P", "2a", 0.7306, 0, 0.4071], ["O", "2a", 0.1245, 0, 0.2522], ["O", "2a", 0.5298, 0, 0.5276], ["O", "2a", 0.9106, 0, 0.6767], ["O", "4b", 0.2325, 0.3537, 0.2259], ["O", "4b", 0.2649, 0.1647, 0.7868]], "relaxed_in": "r²SCAN+U (U = 1.7 eV on Mn and 1 eV on V)", "starting_structure": "a calculated one from the Materials Project"}, "values": {"lines_allowed_by_symmetry": 30, "strongest_line_cm-1": null, "strongest_line_percent_of_area": null, "strongest_line_efficiency_1e-9_per_cm_per_sr": null, "total_efficiency_1e-9_per_cm_per_sr": null, "lines": [{"frequency_cm-1": 117, "symmetry": "A″", "area_percent_of_strongest": null, "kinetic_energy_and_motion": "O 65%, Mn 33%"}, {"frequency_cm-1": 133, "symmetry": "A″", "area_percent_of_strongest": null, "kinetic_energy_and_motion": "Mn 74%, O 20%"}, {"frequency_cm-1": 155, "symmetry": "A″", "area_percent_of_strongest": null, "kinetic_energy_and_motion": "O 64%, Mn 17%"}, {"frequency_cm-1": 156, "symmetry": "A′", "area_percent_of_strongest": null, "kinetic_energy_and_motion": "O 88%"}, {"frequency_cm-1": 163, "symmetry": "A′", "area_percent_of_strongest": null, "kinetic_energy_and_motion": "Mn 68%"}, {"frequency_cm-1": 183, "symmetry": "A′", "area_percent_of_strongest": null, "kinetic_energy_and_motion": "Mn 61%, O 27%"}, {"frequency_cm-1": 189, "symmetry": "A″", "area_percent_of_strongest": null, "kinetic_energy_and_motion": "Mn 67%, O 32%"}, {"frequency_cm-1": 192, "symmetry": "A″", "area_percent_of_strongest": null, "kinetic_energy_and_motion": "O 86%"}, {"frequency_cm-1": 225, "symmetry": "A′", "area_percent_of_strongest": null, "kinetic_energy_and_motion": "O 45%, Mn 36%"}, {"frequency_cm-1": 260, "symmetry": "A″", "area_percent_of_strongest": null, "kinetic_energy_and_motion": "O 64%, Mn 26%"}, {"frequency_cm-1": 281, "symmetry": "A′", "area_percent_of_strongest": null, "kinetic_energy_and_motion": "O 50%, Mn 35%"}, {"frequency_cm-1": 307, "symmetry": "A′", "area_percent_of_strongest": null, "kinetic_energy_and_motion": "O 58%, V 36%"}, {"frequency_cm-1": 311, "symmetry": "A″", "area_percent_of_strongest": null, "kinetic_energy_and_motion": "O 64%, V 21%"}, {"frequency_cm-1": 313, "symmetry": "A′", "area_percent_of_strongest": null, "kinetic_energy_and_motion": "O 79%, V 19%"}, {"frequency_cm-1": 360, "symmetry": "A′", "area_percent_of_strongest": null, "kinetic_energy_and_motion": "O 92%"}, {"frequency_cm-1": 370, "symmetry": "A″", "area_percent_of_strongest": null, "kinetic_energy_and_motion": "O 84%"}, {"frequency_cm-1": 391, "symmetry": "A″", "area_percent_of_strongest": null, "kinetic_energy_and_motion": "O 90%"}, {"frequency_cm-1": 395, "symmetry": "A′", "area_percent_of_strongest": null, "kinetic_energy_and_motion": "O 77%"}, {"frequency_cm-1": 438, "symmetry": "A′", "area_percent_of_strongest": null, "kinetic_energy_and_motion": "O 93%"}, {"frequency_cm-1": 464, "symmetry": "A″", "area_percent_of_strongest": null, "kinetic_energy_and_motion": "O 96%"}, {"frequency_cm-1": 526, "symmetry": "A′", "area_percent_of_strongest": null, "kinetic_energy_and_motion": "O 70%, P 29%"}, {"frequency_cm-1": 543, "symmetry": "A″", "area_percent_of_strongest": null, "kinetic_energy_and_motion": "O 75%, P 23%"}, {"frequency_cm-1": 634, "symmetry": "A′", "area_percent_of_strongest": null, "kinetic_energy_and_motion": "O 48%, P 42%"}, {"frequency_cm-1": 790, "symmetry": "A′", "area_percent_of_strongest": null, "kinetic_energy_and_motion": "O 93%"}, {"frequency_cm-1": 821, "symmetry": "A″", "area_percent_of_strongest": null, "kinetic_energy_and_motion": "O 65%, V 34%"}, {"frequency_cm-1": 823, "symmetry": "A′", "area_percent_of_strongest": null, "kinetic_energy_and_motion": "O 67%, V 33%"}, {"frequency_cm-1": 944, "symmetry": "A′", "area_percent_of_strongest": null, "kinetic_energy_and_motion": "O 72%, P 26%; stretches P–O"}, {"frequency_cm-1": 1010, "symmetry": "A′", "area_percent_of_strongest": null, "kinetic_energy_and_motion": "O 78%, P 21%; stretches P–O"}, {"frequency_cm-1": 1030, "symmetry": "A′", "area_percent_of_strongest": null, "kinetic_energy_and_motion": "O 77%, P 22%; stretches P–O"}, {"frequency_cm-1": 1038, "symmetry": "A″", "area_percent_of_strongest": null, "kinetic_energy_and_motion": "O 58%, P 42%; stretches P–O"}], "optical_modes_by_where_symmetry_allows_them": {"Raman and infrared": "17A′ + 13A″"}, "mean_electronic_permittivity_in_PBEsol": null}, "ground_state": {"method": "r²SCAN+U", "program": "dft", "energy_above_hull_meV_per_atom": 0, "magnetic_order": "ferromagnetic"}, "notes_on_the_results": {"notes": ["By the unsettled areas, the line of largest area, at 790 cm⁻¹ and of symmetry A′, has an efficiency of 22081 × 10⁻⁹ per cm and steradian, and 48% of the area of all the transverse lines. Together, they have 46103 × 10⁻⁹ per cm and steradian.", "In the vibration at 790 cm⁻¹, with the largest move of an atom taken as 0.1 Å, the first-order changes of length include −0.02 to +0.04 Å for P–O (1.53 to 1.55 Å long, and changing most at 1.55), −0.05 to +0.11 Å for V–O (1.70 to 1.80 Å long, and changing most at 1.70) and −0.07 to +0.02 Å for Mn–O (2.07 to 2.29 Å long, and changing most at 2.07).", "For the three strongest lines by the unsettled areas, the sites with at least 15% of the kinetic energy are: O5 (69%) and O1 (17%) in the A′ line at 790 cm⁻¹; O3 (31%), P (26%) and O4 (23%) in the A′ line at 944 cm⁻¹; O4 (36%) and O5 (25%) in the A″ line at 464 cm⁻¹. An element's sites are numbered in the structure's order.", "With a least direct gap of only 1.04 eV in PBEsol, the Raman strengths are rough, and in our test a gap of 1.2 eV gave ZnO the wrong strongest line. They grow fast as a gap narrows, so any error in the gap shows in them, and a laser of 2.33 eV that is near the real gap, or above it, gives other strengths, by resonance.", "Polar modes are given at their transverse frequencies, with only the Raman area that is scattered within about 15 cm⁻¹ of those. Their longitudinal and oblique waves scatter at other frequencies, up to 1103 cm⁻¹, and are left out of the lines, the total and the shares.", "A separate calculation of its harmonic spectrum, by frozen waves, found no imaginary mode at its own wavevectors."]}, "run_times": {"this_property": ["r²SCAN+U finite-difference Γ-point phonons with their ground state (11 atoms, 120 k-points, spin-polarised): 3.2 min on 16 vCPUs (AMD EPYC).", "PBEsol single point, 3 runs (11 atoms, spin-polarised): from 16 s (80 k-points) to 20 s (288 k-points) on 4 vCPUs (Intel Xeon), summing to 53 s.", "PBEsol DFPT Raman tensors and χ⁽²⁾ with their ground state (11 atoms, 5×5×5 k-mesh, 8×8×8 non-uniform k-mesh for the field's response in a reduced basis, spin-polarised): 21 min on 16 vCPUs (Intel Xeon).", "PBEsol DFPT permittivity and Born charges with their ground state (11 atoms, 120 k-points, further k-points of its own for the field's response, spin-polarised): 24 s on 16 vCPUs (Intel Xeon).", "PBEsol single point with band energies, 2 runs (11 atoms, 288 k-points, spin-polarised): 15 s (bands at 58 k-points) and 20 s (bands at 148 k-points) on 16 vCPUs (Intel Xeon).", "PBEsol single point with band energies (11 atoms, 288 k-points, bands at 24 k-points, spin-polarised): 23 s on 4 vCPUs (Intel Xeon).", "Together these used 6.8 vCPU-hours."]}}